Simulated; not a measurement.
{"property": "core-level binding energies and their shifts (XPS)", "surface": "bare anatase TiO₂(101)", "species": "What this step leaves on the surface.", "step": "Further dissociation, on bare anatase TiO₂(101): first AlMe₃ monomer dissociates at its bond to Me; and in this step the fragment gives Me to the face", "equation": "AlMe₂* → AlMe* + Me*", "notation": "A star marks what is bound to the surface. Me is methyl.", "molecules": ["AlMe₃, trimethylaluminium (TMA)"], "structure_from": "r²SCAN+rVV10 in our DFT code relaxed it, after a search with a learned potential. In that functional the step's energy is +0.20 eV, where a negative one is downhill. That doesn't show that the step occurs, and the product may have lower forms.", "series": ["Core levels after a step on several surfaces: first AlMe₃ monomer dissociates at its bond to Me; and in this step the fragment gives Me to the face, changing the surface", "Core levels after a step on bare anatase TiO₂(101): first MMe₃ dissociates at its bond to Me; and in this step the fragment gives Me to the face, changing the central atom M", "Core levels after a step on bare anatase TiO₂(101): AlMe₃ monomer loses one Me after another, the first as it arrives from the gas, changing the number of ligands already lost"], "slab": "The slab was cut from the bulk crystal, with 4 corrugated layers, of which the lowest is held. Its back is bare and relaxed. Here its cell has 96 O, 48 Ti, Al, 3 C and 9 H in all, on 1.16 nm², which makes 0.86 of the added species per nm².", "definition": "A binding energy is the energy that takes one electron out of that atom's core shell, with the other electrons relaxed and the nuclei held, as in the main line of an X-ray photoelectron spectrum (XPS). It counts from the clean face's vacuum level, with the substrate's own lines held where they are on the clean face, as spectra are aligned in practice. A measured spectrum counts from the sample's Fermi level, and so lies several eV lower, so it's the distances between the lines here, the substrate's included, that compare with one. A shift is this line less the other, so that a positive one is a higher binding energy. Its initial-state part is the change in the depth of the shell's Kohn–Sham level without a hole, and its final-state part is the rest, which is negative where the hole is better screened. Satellites, multiplets and vibrations are left out.", "method": "Plane-wave PAW DFT in VASP 6.6.1, in r²SCAN, HSE06 and PBEsol, all on that one structure, with a cutoff of 450 eV, real-space projectors, Gaussian smearing of 0.05 eV, the Γ point, and the Coulomb kernel cut off across the vacuum. The PAW files are O, Ti_sv, Al_GW, C and H. Each energy is the difference of two self-consistent total energies, with and without the hole (ΔSCF). The hole is spherical and has no spin, and the rest of the core is frozen. The runs have no spin. The electron leaves the slab. Our own classical correction turns the thin slab, with a hole in every cell, into a thick solid with one hole. It treats the hole as a charge in a layered dielectric (after Komsa and Pasquarello, Phys. Rev. Lett. 110, 095505, 2013), whose permittivity is the slab's own answer to a field in r²SCAN. With a hole the bands' fillings are held, with few or no empty bands, so VASP's warnings of too few bands and of their order are expected. The energy is minimised until a step gains under 3 meV, or for at most 16 steps (twice, if those still gain over 30), in PBEsol from the ground state's orbitals, and then in each other functional from the last one's. That aims at the state which grows out of the ground state, though where the hole pulls an empty level down, electrons can drift into it. Charges are Bader's, from critic2, and count the hole's own. They're only a rough guide to a shift, since a hole makes its atom's basin swell, and the border between two atoms of one element moves easily. So a species' gain of Bader electrons overstates what the hole draws from the slab, most of all where its atom is bonded to the surface. A bond here is a distance within about 0.4 Å of the sum of two covalent radii. For H that is 0.3 Å, so a line's fragment may be named without an H that bridges to the surface.", "scale": "The calculation gives only differences, so each functional is made to match one measured line of each element, which no shift depends on: Al 2p3/2 at 72.7 eV from the Fermi level in aluminium (as given by Preobrajenski et al., 2021), with HSE06 made to match r²SCAN on AlCl3 gas instead; C 1s at 290.84 eV in CH4 gas (as given by Wang and Chong, 2025); O 1s at 539.9 eV in H2O gas (as given by Ozaki et al., 2016); Ti 2p3/2 at 453.8 eV from the Fermi level in titanium (as given by the X-Ray Data Booklet), with HSE06 made to match r²SCAN on TiCl4 gas instead. ", "known_errors": "Our lab check was on OH, water and small molecules on oxides, half of them on TiO₂. r²SCAN missed 14 measured shifts between two lines of one element in one sample by 0.30 eV on average, or 11% of their mean size (HSE06 by 0.31 eV and PBEsol by 0.29 eV), and by 1.1 at most, and had the right sign in 14 of the 14 of 0.2 eV or more. It missed 4 distances between lines of unlike elements by 0.34 eV on average, or 0.16% (HSE06 by 0.26 eV and PBEsol by 0.53 eV), and by 0.5 at most. That met our own marks. It had no case like this one, with such a species on this sort of substrate, so these values' errors may be larger. A transition metal's own line in a compound is less sure: r²SCAN missed 6 measured shifts of Ti, Cr, Fe and Co between gases by 0.45 eV on average, or 18% (HSE06 by 0.30 eV). The scale of Al and Ti is set in a metallic crystal, and carries over to other materials less well. On such scales r²SCAN's binding energies of gases were off from measurements by -0.1 to +0.1 eV for Sn, -1.2 to -0.3 eV for Ti, -1.1 to -0.3 eV for Cr, +0.3 to +0.4 eV for Fe and +0.2 to +0.9 eV for Co (at most 0.3%), and no other element was tested. A distance between such a line and another element's has that error too, and shifts between like compounds should be surer. On the molecules by which we chose the PAW files, r²SCAN's shifts differed on average from those of all-electron PySCF, whose whole core relaxes, by 0.15 eV for Al (6%; 6 molecules; 0.09 eV in the final-state part alone), 0.05 eV for C (1%; 10 molecules; 0.03 eV in the final-state part alone), 0.03 eV for O (2%; 8 molecules; 0.05 eV in the final-state part alone) and 0.09 eV for Ti (3%; 3 molecules; 0.10 eV in the final-state part alone). In tests on a few insulators and semiconductors, a line moved by 0.03 eV on average and 0.16 at most with the holes twice as far apart, at the same coverage (21 holes, in PBEsol); by 0.03 eV on average and 0.10 at most with a thicker slab (9 holes, in PBEsol); by 0.01 eV on average and 0.08 at most with a finer k-mesh (15 holes, in PBEsol); by 0.03 eV on average and 0.13 at most with a cutoff of 600 eV and exact projectors (9 holes, in r²SCAN). Between our thin slabs of one compound, the distance of the substrate's own lines from each other varies by up to about 0.4 eV (0.7 in SrTiO₃). No shift of a surface species from a free molecule was checked against measurements, and such a one also has the error of the face's vacuum level. The lines are for this coverage, and include the field of the species in the other cells. In three PBEsol tests outside metals, a quarter of the coverage moved a line by 0.14 to 0.37 eV, or 14 to 27% of the species' change to the vacuum level. A line also depends on its structure: bonds 0.02 Å shorter moved one molecule's Hf 4f by 0.22 eV.", "substrate": {"about": "Its own lines are of a hole on one atom near the clean slab's middle, which is only 6 Å under its outermost atoms, moved by their initial-state shifts to the mean of that element's atoms there.", "binding_energy_eV": {"Ti 2p3/2": {"r²SCAN": 463.4, "HSE06": 463.7, "PBEsol": 462.98}, "O 1s": {"r²SCAN": 535.58, "HSE06": 535.64, "PBEsol": 535.67}}, "electronic_permittivity_in_the_slab's_middle_in_r²SCAN": 5.5, "change_of_the_vacuum_level_from_the_clean_face's_in_r²SCAN_eV": -0.1}, "lines": [{"line": "Al 2p3/2", "atom": "Al1", "which_is": "Al in CH3Al, bonded to C, and to 3 O of the surface", "atoms_like_it_with_itself": 1, "bond_lengths_ang": {"C": [1.95], "surface O": [1.78, 1.79, 1.86]}, "height_over_the_clean_face's_outermost_heavy_atom_ang": 0.5, "binding_energy_eV": {"r²SCAN": 79.21, "HSE06": 79.23, "PBEsol": 79.04}, "shifts": [{"from": "free AlMe3's Al bonded to 3 C", "eV": {"r²SCAN": -0.13, "HSE06": -0.07, "PBEsol": -0.28}, "initial-state_part_in_r²SCAN_eV": 1.45, "final-state_part_in_r²SCAN_eV": -1.58}], "in_r²SCAN": {"bader_charge_without_and_with_the_hole_e": [2.4, 2.71], "species'_gain_of_bader_electrons_with_the_hole": 0.33, "correction_for_the_hole's_images_already_included_eV": 3.25}}, {"line": "C 1s", "atom": "C2", "which_is": "C in CH3, bonded to 3 H, and to Ti of the surface", "atoms_like_it_with_itself": 2, "bond_lengths_ang": {"H": [1.09, 1.09, 1.09], "surface Ti": [2.07]}, "height_over_the_clean_face's_outermost_heavy_atom_ang": 1.6, "binding_energy_eV": {"r²SCAN": 287.94, "HSE06": 288.04, "PBEsol": 287.98}, "shifts": [{"from": "free AlMe3's C bonded to 3 H and Al", "eV": {"r²SCAN": -1.52, "HSE06": -1.44, "PBEsol": -1.57}, "initial-state_part_in_r²SCAN_eV": 0.36, "final-state_part_in_r²SCAN_eV": -1.88}], "in_r²SCAN": {"bader_charge_without_and_with_the_hole_e": [-0.47, -1.25], "species'_gain_of_bader_electrons_with_the_hole": 0.38, "range_of_the_like_atoms'_initial-state_shifts_from_this_one_eV": [0.0, 0.1], "correction_for_the_hole's_images_already_included_eV": 3.4}}, {"line": "C 1s", "atom": "C3", "which_is": "C in CH3Al, bonded to 3 H and Al", "atoms_like_it_with_itself": 1, "bond_lengths_ang": {"H": [1.09, 1.09, 1.1], "Al": [1.95]}, "height_over_the_clean_face's_outermost_heavy_atom_ang": 2.0, "binding_energy_eV": {"r²SCAN": 288.93, "HSE06": 289.02, "PBEsol": 288.99}, "shifts": [{"from": "free AlMe3's C bonded to 3 H and Al", "eV": {"r²SCAN": -0.52, "HSE06": -0.46, "PBEsol": -0.55}, "initial-state_part_in_r²SCAN_eV": 0.81, "final-state_part_in_r²SCAN_eV": -1.33}], "in_r²SCAN": {"bader_charge_without_and_with_the_hole_e": [-0.74, -1.37], "species'_gain_of_bader_electrons_with_the_hole": 0.16, "correction_for_the_hole's_images_already_included_eV": 3.52}}, {"line": "O 1s", "atom": "O4", "which_is": "surface O bonded to 3 Ti, and to Al of the species", "atoms_like_it_with_itself": 1, "bond_lengths_ang": {"Ti": [2.02, 2.04, 2.09], "species Al": [1.86]}, "height_over_the_clean_face's_outermost_heavy_atom_ang": -1.2, "binding_energy_eV": {"r²SCAN": 536.21, "HSE06": 536.31, "PBEsol": 536.26}, "shifts": [{"from": "the substrate's own line", "eV": {"r²SCAN": 0.62, "HSE06": 0.67, "PBEsol": 0.59}, "initial-state_part_in_r²SCAN_eV": 0.08, "final-state_part_in_r²SCAN_eV": 0.54}], "in_r²SCAN": {"bader_charge_without_and_with_the_hole_e": [-1.39, -0.87], "correction_for_the_hole's_images_already_included_eV": 3.1}}, {"line": "Ti 2p3/2", "atom": "Ti5", "which_is": "surface Ti bonded to 5 O, and to C of the species", "atoms_like_it_with_itself": 2, "bond_lengths_ang": {"O": [1.82, 1.97, 1.99, 2.13, 2.26], "species C": [2.07]}, "height_over_the_clean_face's_outermost_heavy_atom_ang": -0.4, "binding_energy_eV": {"r²SCAN": 462.81, "HSE06": 462.81, "PBEsol": 462.5}, "shifts": [{"from": "the substrate's own line", "eV": {"r²SCAN": -0.59, "HSE06": -0.88, "PBEsol": -0.49}, "initial-state_part_in_r²SCAN_eV": -0.81, "final-state_part_in_r²SCAN_eV": 0.22}], "in_r²SCAN": {"bader_charge_without_and_with_the_hole_e": [2.2, 1.98], "range_of_the_like_atoms'_initial-state_shifts_from_this_one_eV": [0.0, 0.24], "correction_for_the_hole's_images_already_included_eV": 3.18}}, {"line": "O 1s", "atom": "O6", "which_is": "surface O bonded to 2 Ti, and to Al of the species", "atoms_like_it_with_itself": 2, "bond_lengths_ang": {"Ti": [1.96, 2.0], "species Al": [1.78]}, "height_over_the_clean_face's_outermost_heavy_atom_ang": 0.1, "binding_energy_eV": {"r²SCAN": 535.9, "HSE06": 535.95, "PBEsol": 535.96}, "shifts": [{"from": "the substrate's own line", "eV": {"r²SCAN": 0.32, "HSE06": 0.31, "PBEsol": 0.29}, "initial-state_part_in_r²SCAN_eV": -0.25, "final-state_part_in_r²SCAN_eV": 0.57}], "in_r²SCAN": {"bader_charge_without_and_with_the_hole_e": [-1.36, -0.83], "range_of_the_like_atoms'_initial-state_shifts_from_this_one_eV": [0.0, 0.27], "correction_for_the_hole's_images_already_included_eV": 3.16}}], "agreement_of_the_functionals": {"shifts_whose_sign_they_agree_on": 5, "shifts_whose_sign_they_disagree_on": 0, "other_shifts_within_0.1_eV_of_zero_in_one_or_more": 1, "their_mean_span": "0.16 eV, or 25% of the shifts' mean size"}, "clean_face's_top_atoms'_binding_energies_in_r²SCAN_eV": ["O bonded to 2 Ti, 0.0 Å deep: 535.58", "Ti bonded to 5 O, 0.9 Å deep: 463.26", "O bonded to 3 Ti, 0.6 Å deep: 535.92", "Ti bonded to 6 O, 1.4 Å deep: 463.46", "O bonded to 3 Ti, 1.4 Å deep: 535.66", "O bonded to 3 Ti, 2.4 Å deep: 536.18"], "structure": {"about": "In Å, with z along the outward normal. The atoms with lines are numbered, and the rest of the species and the slab's nearest atoms follow.", "cell_ang": [[11.325, 0.0, 0.0], [0.0, 10.247, 0.0], [0.0, 0.0, 26.0]], "atoms": ["Al1 0.00 0.00 0.00", "C2 3.68 1.91 1.09", "C3 0.00 1.24 1.50", "O4 -0.03 0.81 -1.67", "Ti5 3.75 2.69 -0.82", "O6 -1.59 -0.68 -0.39", "H 3.60 0.82 1.08", "H 4.60 2.20 1.61", "H 2.82 2.35 1.61", "H -1.00 1.32 1.94", "H 0.33 2.26 1.29", "H 0.68 0.89 2.28", "C -1.98 -3.09 1.03", "H -2.78 -2.54 1.53", "H -2.18 -4.16 1.08", "H -1.03 -2.87 1.51", "O 1.57 -0.75 -0.41", "O 3.73 4.45 -0.37", "Ti -1.94 -2.51 -0.98", "O 5.66 2.27 -1.11", "O 1.84 2.31 -1.20", "Ti -2.00 0.41 -2.02", "Ti 1.94 0.56 -2.07", "Ti -0.07 2.86 -1.30", "O 3.74 0.80 -1.82", "O 3.75 3.80 -2.79", "O -1.93 2.32 -1.14", "O -2.05 -1.31 -2.78", "O 0.00 -2.84 -1.16", "O -3.82 -5.82 -0.46", "O -0.02 4.45 -0.47", "O -1.83 0.92 -3.86", "O -3.86 -2.83 -1.12", "O 1.79 0.89 -3.90", "O -1.93 -4.26 -1.86", "Ti 3.74 5.47 -1.88", "O 5.63 -0.72 -0.46", "O -3.80 0.79 -1.82", "Ti 5.64 0.45 -1.87", "O 1.98 -1.35 -2.84"]}, "run_times": ["the ground state of a slab in VASP, in PBEsol and then r²SCAN and then HSE06, with its answer to a field (157 atoms): 3,315 s on 16 vCPUs (Intel Xeon).", "a core hole of a slab in VASP, in PBEsol and then r²SCAN and then HSE06, 6 runs (157 atoms): 2,001 to 2,733 s each on 16 vCPUs (AMD EPYC, Intel Xeon)."]}